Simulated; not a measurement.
{"material": "amorphous B₀.₅Si₀.₅O₁.₀₇N₀.₄₆ on Ge", "family": "amorphous insulators on silicon, germanium and other cubic channels", "design": {"channel": "Ge", "host": "B", "guest": "Si", "share": 0.5, "nitrogen": 0.3}, "what": "one periodic stack of amorphous B₀.₅Si₀.₅O₁.₀₇N₀.₄₆ and Ge(001), with two interfaces", "formula": "B32Ge88N34O77Si32", "method": "A stack is periodic, with two abrupt interfaces on Ge(001), and has no native oxide, interlayer, hydrogen or fixed charge. The insulator has just enough extra anions to take the electrons of the faces' cut bonds. The insulator was melted and quenched between the faces by the learned potential PET-MAD, with every mass set to 25 u, under restraints that keep the channel whole, its back bonds free of anions, the anions apart and the film unpolarised. Then r²SCAN relaxed it for up to about eight steps at one k-point, with the channel's inner planes held, and lined up the two sides by the potentials at their atoms. The insulator's edges are medians over 6 cells of the glass alone, which PET-MAD quenched and r²SCAN relaxed. They are from PBE0 with 1/ε∞ of exact exchange, in one snapshot of PET-MAD's zero-point and 300 K vibrations. The channel's edges are HSE06's at r²SCAN's lattice, with the valence edge raised as spin–orbit coupling raises r²SCAN's. The code is our DFT code, but for the channel's lattice and spin–orbit shift and the glass's ε∞, which are VASP's.", "check_against_measurements": {"summary": "This method failed its check, against internal photoemission from one group on 12 channels and photoemission from seven groups on silicon. Between channels, a change in the insulator's conduction edge over the channel's valence edge was 0.68 eV off (root mean square), where 0.5 was allowed and predicting no change gives 0.70. A change of insulator was 0.69 eV off for electrons, against 0.64, and 0.87 for holes, against 0.92. Without silica, both were about twice as far off as predicting no change. Against internal photoemission, the conduction edges of insulators other than silica lay 0.5 eV too low on silicon, on average, and 0.5 eV too high on germanium. Barriers for holes were 0.7 eV too high on average, and Al₂O₃'s and HfO₂'s on silicon 0.9 to 2.3 eV too high. Nine of the alloy channels weren't compared, SiGe among them. The channel's gap, which the barrier for electrons subtracts, is unchecked, as are the density, the permittivity and the bonds.", "properties": {}}, "caveats": ["The potential feels no long-range field, and it sets where the ions near the interface end up, and so the interface's dipole. Melting eight pairs again in r²SCAN moved their mean barriers by up to 0.7 eV, and the standard errors leave that out.", "A stack has a gap if r²SCAN gives it over 0.3 eV at its one k-point. The others are averaged in, and the mean is unsound if they are the majority.", "By our own rule, a cell is partly crystallised if its cations' strongest Bragg peak is over half a perfect crystal's. Glassy ones have 0.15 to 0.4 of it, and some lie between.", "The hybrid's gaps of these glasses can miss those of real films by about 2 eV either way. Silica's is 9.9 eV against a measured 8.9 (Afanas'ev and Stesmans, 2000)."], "this_stack": {"electron_barrier_ev": null, "hole_barrier_ev": null, "r2scan_gap_at_one_k_point_ev": 0.033}, "mean_of_all_stacks": {"electron_barrier_ev": null, "hole_barrier_ev": null, "percent_with_a_gap": 0.0}, "partly_crystallised": false, "strongest_bragg_peak_of_the_cations": 0.162, "mean_atom_of_the_channel_faces": {"bonds_to_insulator_anions": 1.75, "bonds_to_insulator_cations": 0.188, "bonds_along_the_face": 0.0, "share_with_under_four_bonds": 0.25}, "largest_force_left_ev_angstrom": 0.154, "quench_ps": 13.8, "structure_from_learned_potential": {"lattice_angstrom": [[11.361, 0.0, 0.0], [0.0, 11.361, 0.0], [0.0, 0.0, 33.829]], "sites_fractional": [["Ge", 0.9975, 0.9705, 0.417], ["Ge", 0.26, 0.2456, 0.4165], ["Ge", 0.0076, 0.5058, 0.4182], ["Ge", 0.2474, 0.731, 0.4151], ["Ge", 0.5304, 0.0189, 0.4169], ["Ge", 0.7506, 0.2204, 0.4158], ["Ge", 0.4712, 0.4713, 0.4238], ["Ge", 0.7713, 0.7705, 0.4211], ["Ge", 0.1317, 0.3729, 0.377], ["Ge", 0.3814, 0.1186, 0.3762], ["Ge", 0.1303, 0.8648, 0.3737], ["Ge", 0.387, 0.616, 0.3769], ["Ge", 0.6316, 0.3743, 0.3824], ["Ge", 0.8908, 0.1158, 0.3757], ["Ge", 0.6381, 0.8785, 0.3765], ["Ge", 0.8761, 0.6326, 0.3785], ["Ge", 0.0025, 0.2529, 0.3356], ["Ge", 0.2518, 0.999, 0.3354], ["Ge", 0.0001, 0.7477, 0.3339], ["Ge", 0.2523, 0.5012, 0.3352], ["Ge", 0.5029, 0.2541, 0.337], ["Ge", 0.7563, 0.0029, 0.3341], ["Ge", 0.5052, 0.7531, 0.337], ["Ge", 0.7499, 0.5009, 0.3382], ["Ge", 0.125, 0.125, 0.2939], ["Ge", 0.375, 0.375, 0.2939], ["Ge", 0.125, 0.625, 0.2939], ["Ge", 0.375, 0.875, 0.2939], ["Ge", 0.625, 0.125, 0.2939], ["Ge", 0.875, 0.375, 0.2939], ["Ge", 0.625, 0.625, 0.2939], ["Ge", 0.875, 0.875, 0.2939], ["Ge", 0.0, 0.0, 0.2519], ["Ge", 0.25, 0.25, 0.2519], ["Ge", 0.0, 0.5, 0.2519], ["Ge", 0.25, 0.75, 0.2519], ["Ge", 0.5, 0.0, 0.2519], ["Ge", 0.75, 0.25, 0.2519], ["Ge", 0.5, 0.5, 0.2519], ["Ge", 0.75, 0.75, 0.2519], ["Ge", 0.125, 0.375, 0.2099], ["Ge", 0.375, 0.125, 0.2099], ["Ge", 0.125, 0.875, 0.2099], ["Ge", 0.375, 0.625, 0.2099], ["Ge", 0.625, 0.375, 0.2099], ["Ge", 0.875, 0.125, 0.2099], ["Ge", 0.625, 0.875, 0.2099], ["Ge", 0.875, 0.625, 0.2099], ["Ge", 0.0, 0.25, 0.1679], ["Ge", 0.25, 0.0, 0.1679], ["Ge", 0.0, 0.75, 0.1679], ["Ge", 0.25, 0.5, 0.1679], ["Ge", 0.5, 0.25, 0.1679], ["Ge", 0.75, 0.0, 0.1679], ["Ge", 0.5, 0.75, 0.1679], ["Ge", 0.75, 0.5, 0.1679], ["Ge", 0.125, 0.125, 0.1259], ["Ge", 0.375, 0.375, 0.1259], ["Ge", 0.125, 0.625, 0.1259], ["Ge", 0.375, 0.875, 0.1259], ["Ge", 0.625, 0.125, 0.1259], ["Ge", 0.875, 0.375, 0.1259], ["Ge", 0.625, 0.625, 0.1259], ["Ge", 0.875, 0.875, 0.1259], ["Ge", 0.0022, 0.9993, 0.0832], ["Ge", 0.2529, 0.2464, 0.082], ["Ge", 0.9971, 0.5037, 0.0806], ["Ge", 0.2492, 0.7501, 0.0822], ["Ge", 0.5018, 0.0005, 0.0816], ["Ge", 0.7447, 0.2548, 0.0813], ["Ge", 0.5046, 0.4957, 0.0861], ["Ge", 0.7604, 0.7396, 0.0857], ["Ge", 0.1247, 0.3741, 0.0398], ["Ge", 0.3767, 0.1225, 0.0367], ["Ge", 0.1326, 0.8822, 0.0392], ["Ge", 0.3798, 0.6151, 0.0452], ["Ge", 0.6296, 0.3937, 0.0389], ["Ge", 0.871, 0.1218, 0.041], ["Ge", 0.6363, 0.8629, 0.0469], ["Ge", 0.8682, 0.6223, 0.0359], ["Ge", 0.022, 0.2197, 0.999], ["Ge", 0.2378, 0.0146, 0.9903], ["Ge", 0.9864, 0.7745, 0.998], ["Ge", 0.2781, 0.4766, 0.0006], ["Ge", 0.4818, 0.2827, 0.9992], ["Ge", 0.7767, 0.9606, 0.0029], ["Ge", 0.5236, 0.7254, 0.0067], ["Ge", 0.7303, 0.5199, 0.9833], ["Si", 0.4436, 0.2291, 0.5976], ["Si", 0.6354, 0.5901, 0.5663], ["N", 0.0338, 0.685, 0.7717], ["O", 0.8155, 0.5781, 0.675], ["O", 0.8786, 0.8406, 0.7861], ["O", 0.0905, 0.0925, 0.595], ["O", 0.9827, 0.2572, 0.9382], ["O", 0.0072, 0.3022, 0.4942], ["Si", 0.8207, 0.5733, 0.627], ["Si", 0.9735, 0.2143, 0.8437], ["B", 0.5388, 0.9082, 0.7448], ["O", 0.2995, 0.809, 0.8469], ["O", 0.7947, 0.1765, 0.9375], ["O", 0.1832, 0.2326, 0.541], ["B", 0.3262, 0.4281, 0.4697], ["O", 0.2264, 0.4098, 0.492], ["O", 0.6743, 0.8212, 0.7683], ["B", 0.0618, 0.7328, 0.9164], ["O", 0.4216, 0.2591, 0.9012], ["N", 0.8933, 0.8871, 0.9725], ["B", 0.2322, 0.1678, 0.7237], ["N", 0.6445, 0.3311, 0.8849], ["O", 0.0191, 0.2921, 0.8057], ["Si", 0.5516, 0.8234, 0.5455], ["Si", 0.6421, 0.0654, 0.5676], ["N", 0.8911, 0.8735, 0.4418], ["Si", 0.7771, 0.1343, 0.7995], ["Si", 0.6693, 0.1852, 0.4844], ["O", 0.5411, 0.714, 0.655], ["B", 0.7375, 0.2645, 0.8641], ["B", 0.9325, 0.2086, 0.6959], ["B", 0.0734, 0.5926, 0.744], ["B", 0.5578, 0.0872, 0.6736], ["N", 0.8075, 0.2386, 0.4683], ["B", 0.9195, 0.7403, 0.767], ["B", 0.9043, 0.8372, 0.4825], ["Si", 0.574, 0.3473, 0.5388], ["O", 0.5538, 0.4623, 0.6765], ["N", 0.2748, 0.7819, 0.4662], ["O", 0.7713, 0.1157, 0.58], ["B", 0.785, 0.2332, 0.573], ["O", 0.1249, 0.8868, 0.5603], ["O", 0.57, 0.4866, 0.5427], ["O", 0.6894, 0.542, 0.8694], ["B", 0.565, 0.7304, 0.6942], ["Si", 0.7875, 0.3277, 0.7318], ["N", 0.1187, 0.6822, 0.8025], ["N", 0.1254, 0.1228, 0.9748], ["O", 0.0383, 0.4285, 0.5697], ["Si", 0.3197, 0.3347, 0.9235], ["B", 0.9094, 0.3183, 0.4714], ["O", 0.1951, 0.6921, 0.6672], ["O", 0.291, 0.084, 0.7436], ["O", 0.9239, 0.3731, 0.7414], ["N", 0.4795, 0.9907, 0.7617], ["Si", 0.1999, 0.7031, 0.8456], ["O", 0.6947, 0.4353, 0.7276], ["O", 0.4301, 0.8641, 0.5245], ["O", 0.7463, 0.6258, 0.5383], ["O", 0.4608, 0.876, 0.9047], ["B", 0.1706, 0.7187, 0.4788], ["Si", 0.4647, 0.6739, 0.6174], ["B", 0.8592, 0.6728, 0.6971], ["O", 0.0579, 0.7119, 0.9562], ["B", 0.0676, 0.8382, 0.53], ["B", 0.4288, 0.7938, 0.9338], ["O", 0.8038, 0.969, 0.9036], ["O", 0.4588, 0.9234, 0.4506], ["N", 0.9851, 0.8827, 0.6242], ["O", 0.6032, 0.1038, 0.9007], ["O", 0.6495, 0.793, 0.5107], ["O", 0.2084, 0.2501, 0.9223], ["O", 0.5292, 0.7321, 0.8453], ["B", 0.9259, 0.7864, 0.6377], ["N", 0.3569, 0.3598, 0.4348], ["N", 0.1509, 0.6728, 0.8928], ["Si", 0.0956, 0.9498, 0.6045], ["N", 0.6338, 0.1241, 0.4392], ["B", 0.9314, 0.3884, 0.5837], ["Si", 0.929, 0.9258, 0.9235], ["B", 0.4036, 0.0901, 0.7644], ["O", 0.6405, 0.0934, 0.5196], ["O", 0.3504, 0.8377, 0.6882], ["N", 0.2105, 0.4304, 0.6868], ["O", 0.6995, 0.1903, 0.8352], ["O", 0.0398, 0.5835, 0.7052], ["O", 0.5819, 0.1987, 0.6893], ["B", 0.489, 0.442, 0.6434], ["O", 0.1012, 0.9964, 0.4554], ["N", 0.3845, 0.69, 0.9127], ["O", 0.6126, 0.9276, 0.5711], ["O", 0.9696, 0.1591, 0.732], ["N", 0.3189, 0.1499, 0.6052], ["O", 0.5485, 0.1325, 0.5953], ["B", 0.6194, 0.5087, 0.7063], ["O", 0.3685, 0.3881, 0.7543], ["N", 0.8628, 0.2691, 0.8756], ["Si", 0.2373, 0.4063, 0.737], ["O", 0.4083, 0.5183, 0.4728], ["O", 0.6646, 0.6111, 0.7969], ["Si", 0.5571, 0.2368, 0.9113], ["O", 0.5746, 0.2478, 0.9588], ["B", 0.8766, 0.2392, 0.9172], ["O", 0.6754, 0.052, 0.6659], ["O", 0.8943, 0.2803, 0.5719], ["O", 0.3453, 0.7493, 0.6147], ["N", 0.839, 0.6783, 0.7401], ["O", 0.743, 0.0069, 0.7823], ["O", 0.4412, 0.5321, 0.621], ["O", 0.4434, 0.8146, 0.9727], ["N", 0.8036, 0.2308, 0.6913], ["N", 0.3654, 0.3684, 0.9721], ["Si", 0.3058, 0.0672, 0.649], ["Si", 0.6972, 0.6785, 0.7565], ["O", 0.671, 0.0055, 0.9674], ["O", 0.4705, 0.3288, 0.6308], ["O", 0.0994, 0.5284, 0.627], ["N", 0.1689, 0.5231, 0.76], ["O", 0.6878, 0.5572, 0.609], ["O", 0.6903, 0.3036, 0.5629], ["N", 0.5066, 0.488, 0.849], ["Si", 0.3604, 0.8953, 0.4841], ["O", 0.8835, 0.6931, 0.6126], ["Si", 0.1428, 0.5598, 0.6714], ["Si", 0.7146, 0.0592, 0.926], ["Si", 0.094, 0.1609, 0.9219], ["O", 0.1079, 0.7339, 0.5118], ["O", 0.4505, 0.294, 0.5546], ["Si", 0.2663, 0.5953, 0.9175], ["O", 0.0123, 0.2619, 0.6716], ["Si", 0.1502, 0.2875, 0.4988], ["O", 0.3318, 0.3484, 0.8228], ["O", 0.6184, 0.6351, 0.978], ["N", 0.2802, 0.5811, 0.8275], ["N", 0.4465, 0.0226, 0.6682], ["B", 0.1055, 0.4293, 0.604], ["O", 0.9015, 0.7698, 0.6785], ["N", 0.2356, 0.1708, 0.6806], ["Si", 0.4187, 0.778, 0.8717], ["O", 0.2263, 0.5679, 0.9623], ["O", 0.1356, 0.6446, 0.4459], ["O", 0.5913, 0.3041, 0.4934], ["O", 0.0794, 0.1802, 0.872], ["Si", 0.0219, 0.2732, 0.758], ["N", 0.1594, 0.3215, 0.6162], ["B", 0.6114, 0.4461, 0.8707], ["O", 0.0244, 0.0291, 0.9179], ["B", 0.1897, 0.0647, 0.4695], ["B", 0.7448, 0.7201, 0.5142], ["N", 0.5486, 0.851, 0.7076], ["O", 0.9692, 0.8872, 0.512], ["O", 0.9077, 0.4136, 0.445], ["N", 0.4258, 0.1976, 0.7822], ["O", 0.7571, 0.2388, 0.7678], ["B", 0.7691, 0.8912, 0.7797], ["N", 0.6094, 0.6338, 0.7182], ["N", 0.5379, 0.701, 0.5738], ["N", 0.301, 0.461, 0.8961], ["Si", 0.3566, 0.4654, 0.8483], ["Si", 0.1832, 0.198, 0.5875], ["B", 0.4479, 0.9078, 0.6873], ["N", 0.1654, 0.2727, 0.7419], ["O", 0.9837, 0.8125, 0.8999], ["Si", 0.1557, 0.2955, 0.6668], ["B", 0.7008, 0.164, 0.6822], ["N", 0.2213, 0.9419, 0.6355], ["N", 0.1924, 0.1911, 0.4623], ["O", 0.8406, 0.7353, 0.4905], ["Si", 0.5949, 0.6066, 0.8385], ["O", 0.8739, 0.4485, 0.6124], ["Si", 0.2679, 0.8056, 0.6509], ["B", 0.3791, 0.3076, 0.7874], ["O", 0.9067, 0.1119, 0.8182], ["O", 0.2799, 0.0127, 0.4902], ["B", 0.1974, 0.5832, 0.7957]]}, "structure_after_r2scan": {"lattice_angstrom": [[11.361, 0.0, 0.0], [0.0, 11.361, 0.0], [0.0, 0.0, 33.829]], "sites_fractional": [["Ge", 0.9879, 0.9666, 0.4191], ["Ge", 0.254, 0.2472, 0.4171], ["Ge", 0.0001, 0.5087, 0.4172], ["Ge", 0.2415, 0.7321, 0.416], ["Ge", 0.5272, 0.0189, 0.4174], ["Ge", 0.7423, 0.2218, 0.417], ["Ge", 0.4633, 0.4704, 0.4228], ["Ge", 0.7596, 0.768, 0.4271], ["Ge", 0.127, 0.3741, 0.3775], ["Ge", 0.3763, 0.1186, 0.3775], ["Ge", 0.123, 0.8653, 0.375], ["Ge", 0.3819, 0.619, 0.3774], ["Ge", 0.6286, 0.3752, 0.3829], ["Ge", 0.8843, 0.116, 0.3778], ["Ge", 0.6396, 0.8786, 0.3781], ["Ge", 0.8683, 0.6403, 0.3796], ["Ge", 0.9989, 0.2507, 0.3359], ["Ge", 0.2491, 0.9973, 0.3356], ["Ge", 0.9977, 0.7453, 0.334], ["Ge", 0.2503, 0.5008, 0.3352], ["Ge", 0.5, 0.2529, 0.3373], ["Ge", 0.7538, 0.0015, 0.3343], ["Ge", 0.5054, 0.7548, 0.3371], ["Ge", 0.7502, 0.5013, 0.3382], ["Ge", 0.125, 0.125, 0.2939], ["Ge", 0.375, 0.375, 0.2939], ["Ge", 0.125, 0.625, 0.2939], ["Ge", 0.375, 0.875, 0.2939], ["Ge", 0.625, 0.125, 0.2939], ["Ge", 0.875, 0.375, 0.2939], ["Ge", 0.625, 0.625, 0.2939], ["Ge", 0.875, 0.875, 0.2939], ["Ge", 0.0, 0.0, 0.2519], ["Ge", 0.25, 0.25, 0.2519], ["Ge", 0.0, 0.5, 0.2519], ["Ge", 0.25, 0.75, 0.2519], ["Ge", 0.5, 0.0, 0.2519], ["Ge", 0.75, 0.25, 0.2519], ["Ge", 0.5, 0.5, 0.2519], ["Ge", 0.75, 0.75, 0.2519], ["Ge", 0.125, 0.375, 0.2099], ["Ge", 0.375, 0.125, 0.2099], ["Ge", 0.125, 0.875, 0.2099], ["Ge", 0.375, 0.625, 0.2099], ["Ge", 0.625, 0.375, 0.2099], ["Ge", 0.875, 0.125, 0.2099], ["Ge", 0.625, 0.875, 0.2099], ["Ge", 0.875, 0.625, 0.2099], ["Ge", 0.0, 0.25, 0.1679], ["Ge", 0.25, 0.0, 0.1679], ["Ge", 0.0, 0.75, 0.1679], ["Ge", 0.25, 0.5, 0.1679], ["Ge", 0.5, 0.25, 0.1679], ["Ge", 0.75, 0.0, 0.1679], ["Ge", 0.5, 0.75, 0.1679], ["Ge", 0.75, 0.5, 0.1679], ["Ge", 0.125, 0.125, 0.1259], ["Ge", 0.375, 0.375, 0.1259], ["Ge", 0.125, 0.625, 0.1259], ["Ge", 0.375, 0.875, 0.1259], ["Ge", 0.625, 0.125, 0.1259], ["Ge", 0.875, 0.375, 0.1259], ["Ge", 0.625, 0.625, 0.1259], ["Ge", 0.875, 0.875, 0.1259], ["Ge", 0.9991, 0.0027, 0.0829], ["Ge", 0.246, 0.2507, 0.0825], ["Ge", 0.9933, 0.5062, 0.0822], ["Ge", 0.2493, 0.749, 0.0834], ["Ge", 0.5008, 0.0001, 0.0831], ["Ge", 0.7421, 0.2562, 0.0823], ["Ge", 0.5032, 0.4975, 0.0865], ["Ge", 0.7545, 0.7434, 0.086], ["Ge", 0.1177, 0.3799, 0.0403], ["Ge", 0.3827, 0.1304, 0.0392], ["Ge", 0.1179, 0.8643, 0.0397], ["Ge", 0.3757, 0.6144, 0.0456], ["Ge", 0.6306, 0.3976, 0.0397], ["Ge", 0.8627, 0.1227, 0.0413], ["Ge", 0.6277, 0.8633, 0.0461], ["Ge", 0.8535, 0.6146, 0.0384], ["Ge", 0.0098, 0.2281, 0.0011], ["Ge", 0.2109, 0.0359, 0.0102], ["Ge", 0.9657, 0.7622, 0.9987], ["Ge", 0.2713, 0.4776, 0.002], ["Ge", 0.4779, 0.2912, 0.0007], ["Ge", 0.7693, 0.9622, 0.0041], ["Ge", 0.5142, 0.7255, 0.0063], ["Ge", 0.7225, 0.5219, 0.9829], ["Si", 0.4262, 0.2325, 0.5986], ["Si", 0.6155, 0.5921, 0.5663], ["N", 0.0047, 0.6816, 0.7748], ["O", 0.7922, 0.5879, 0.6757], ["O", 0.8449, 0.835, 0.7926], ["O", 0.0758, 0.0946, 0.5961], ["O", 0.9812, 0.2563, 0.9419], ["O", 0.9992, 0.3072, 0.4946], ["Si", 0.7999, 0.5782, 0.6276], ["Si", 0.9594, 0.218, 0.8468], ["B", 0.5395, 0.9033, 0.749], ["O", 0.2717, 0.8037, 0.8481], ["O", 0.7905, 0.1857, 0.9423], ["O", 0.17, 0.2372, 0.5421], ["B", 0.3199, 0.4297, 0.4696], ["O", 0.2197, 0.4119, 0.4919], ["O", 0.6421, 0.8328, 0.7699], ["B", 0.0422, 0.7207, 0.9186], ["O", 0.4178, 0.26, 0.903], ["N", 0.8855, 0.8861, 0.9746], ["B", 0.2166, 0.1689, 0.7255], ["N", 0.6371, 0.3472, 0.8899], ["O", 0.0045, 0.2926, 0.8084], ["Si", 0.5444, 0.8316, 0.5474], ["Si", 0.6284, 0.0739, 0.5704], ["N", 0.8841, 0.8722, 0.4465], ["Si", 0.7572, 0.1414, 0.8038], ["Si", 0.6595, 0.1915, 0.4858], ["O", 0.528, 0.7214, 0.6558], ["B", 0.7301, 0.2829, 0.8681], ["B", 0.9141, 0.21, 0.6977], ["B", 0.048, 0.5929, 0.7459], ["B", 0.5406, 0.0891, 0.6747], ["N", 0.7974, 0.2465, 0.4695], ["B", 0.8925, 0.7414, 0.7702], ["B", 0.9028, 0.8426, 0.4873], ["Si", 0.5558, 0.351, 0.5398], ["O", 0.5397, 0.462, 0.6771], ["N", 0.2701, 0.7828, 0.4672], ["O", 0.7554, 0.1276, 0.5841], ["B", 0.7669, 0.2443, 0.5751], ["O", 0.1229, 0.885, 0.5639], ["O", 0.542, 0.4894, 0.5452], ["O", 0.67, 0.5572, 0.8714], ["B", 0.5461, 0.7347, 0.6952], ["Si", 0.767, 0.3268, 0.7336], ["N", 0.0878, 0.6726, 0.807], ["N", 0.1173, 0.1266, 0.9814], ["O", 0.0231, 0.437, 0.5711], ["Si", 0.3121, 0.3286, 0.9253], ["B", 0.9014, 0.3234, 0.4719], ["O", 0.1786, 0.6943, 0.6708], ["O", 0.281, 0.0852, 0.7445], ["O", 0.9026, 0.3715, 0.7455], ["N", 0.4713, 0.9914, 0.7638], ["Si", 0.175, 0.695, 0.8474], ["O", 0.6763, 0.4372, 0.7298], ["O", 0.4249, 0.8723, 0.5252], ["O", 0.7256, 0.6211, 0.5374], ["O", 0.4335, 0.8766, 0.9053], ["B", 0.1655, 0.721, 0.48], ["Si", 0.4496, 0.6813, 0.6185], ["B", 0.838, 0.682, 0.6972], ["O", 0.0254, 0.6878, 0.9572], ["B", 0.0673, 0.842, 0.5319], ["B", 0.4091, 0.7906, 0.9341], ["O", 0.8075, 0.9823, 0.9063], ["O", 0.4547, 0.9211, 0.4504], ["N", 0.9671, 0.8857, 0.623], ["O", 0.6059, 0.1134, 0.9016], ["O", 0.6483, 0.8034, 0.5148], ["O", 0.2109, 0.2301, 0.9247], ["O", 0.5042, 0.7376, 0.8453], ["B", 0.9073, 0.7897, 0.6376], ["N", 0.353, 0.3582, 0.436], ["N", 0.1317, 0.6628, 0.8953], ["Si", 0.0841, 0.9526, 0.6058], ["N", 0.626, 0.1267, 0.4413], ["B", 0.9154, 0.3984, 0.5845], ["Si", 0.9263, 0.9262, 0.9265], ["B", 0.3954, 0.0917, 0.7625], ["O", 0.6298, 0.1039, 0.5225], ["O", 0.333, 0.8407, 0.6915], ["N", 0.1888, 0.4312, 0.6893], ["O", 0.6895, 0.2166, 0.8377], ["O", 0.0178, 0.5865, 0.7069], ["O", 0.5636, 0.2032, 0.6882], ["B", 0.4719, 0.4475, 0.644], ["O", 0.0987, 0.9965, 0.455], ["N", 0.3658, 0.6867, 0.913], ["O", 0.6004, 0.9359, 0.5743], ["O", 0.9505, 0.1598, 0.734], ["N", 0.3019, 0.153, 0.6071], ["O", 0.533, 0.1376, 0.5986], ["B", 0.6012, 0.5097, 0.7073], ["O", 0.347, 0.3916, 0.7564], ["N", 0.8547, 0.2784, 0.8802], ["Si", 0.2144, 0.4059, 0.7391], ["O", 0.4024, 0.5204, 0.4719], ["O", 0.6462, 0.6219, 0.7985], ["Si", 0.5534, 0.2434, 0.9134], ["O", 0.5677, 0.2462, 0.9611], ["B", 0.8717, 0.2462, 0.921], ["O", 0.6589, 0.0507, 0.6696], ["O", 0.8757, 0.2923, 0.5719], ["O", 0.329, 0.7548, 0.6178], ["N", 0.8138, 0.6919, 0.7402], ["O", 0.7154, 0.0079, 0.7944], ["O", 0.424, 0.5404, 0.6233], ["O", 0.4268, 0.8114, 0.973], ["N", 0.7854, 0.233, 0.6926], ["N", 0.3559, 0.367, 0.9736], ["Si", 0.2888, 0.0708, 0.651], ["Si", 0.6728, 0.6836, 0.7567], ["O", 0.6658, 0.009, 0.9682], ["O", 0.4489, 0.3361, 0.6307], ["O", 0.0844, 0.5326, 0.629], ["N", 0.1422, 0.5205, 0.7621], ["O", 0.6694, 0.5583, 0.609], ["O", 0.6707, 0.3133, 0.5658], ["N", 0.489, 0.4934, 0.8517], ["Si", 0.3563, 0.8973, 0.4841], ["O", 0.8611, 0.6994, 0.6131], ["Si", 0.1239, 0.5624, 0.6737], ["Si", 0.7137, 0.0685, 0.9283], ["Si", 0.0881, 0.1568, 0.9244], ["O", 0.1052, 0.738, 0.5134], ["O", 0.4342, 0.2908, 0.5546], ["Si", 0.2502, 0.5892, 0.9187], ["O", 0.9948, 0.2641, 0.6741], ["Si", 0.1419, 0.2905, 0.499], ["O", 0.3299, 0.3389, 0.8246], ["O", 0.6086, 0.6351, 0.9782], ["N", 0.2556, 0.5716, 0.8298], ["N", 0.429, 0.0248, 0.6704], ["B", 0.0892, 0.4343, 0.6055], ["O", 0.8876, 0.7759, 0.6786], ["N", 0.2177, 0.1739, 0.6826], ["Si", 0.3928, 0.7781, 0.8723], ["O", 0.2169, 0.5704, 0.9646], ["O", 0.1288, 0.6464, 0.4471], ["O", 0.5808, 0.3105, 0.4946], ["O", 0.0628, 0.1783, 0.8756], ["Si", 0.0038, 0.272, 0.7603], ["N", 0.1404, 0.3243, 0.6174], ["B", 0.5963, 0.4576, 0.8737], ["O", 0.0324, 0.0212, 0.9237], ["B", 0.185, 0.0663, 0.4694], ["B", 0.7394, 0.7246, 0.518], ["N", 0.5305, 0.8541, 0.7101], ["O", 0.9741, 0.8984, 0.5142], ["O", 0.9016, 0.4192, 0.4454], ["N", 0.4269, 0.204, 0.7767], ["O", 0.7345, 0.2306, 0.7678], ["B", 0.7412, 0.8951, 0.7866], ["N", 0.5852, 0.6353, 0.7196], ["N", 0.5241, 0.708, 0.5751], ["N", 0.2848, 0.4531, 0.8981], ["Si", 0.3403, 0.4601, 0.8496], ["Si", 0.1673, 0.2015, 0.5883], ["B", 0.4303, 0.911, 0.6898], ["N", 0.1487, 0.2702, 0.7456], ["O", 0.9747, 0.8111, 0.9029], ["Si", 0.1369, 0.2974, 0.6678], ["B", 0.6827, 0.1661, 0.6833], ["N", 0.2023, 0.9449, 0.6394], ["N", 0.185, 0.193, 0.463], ["O", 0.8449, 0.7434, 0.5008], ["Si", 0.5736, 0.6136, 0.8397], ["O", 0.8609, 0.4559, 0.6147], ["Si", 0.251, 0.8081, 0.6542], ["B", 0.37, 0.308, 0.7872], ["O", 0.887, 0.117, 0.8225], ["O", 0.2764, 0.0154, 0.4897], ["B", 0.1689, 0.5755, 0.7988]]}, "definitions": "The barrier for holes is the channel's valence edge less the insulator's, and that for electrons is the insulator's conduction edge less the channel's. By our own rule, the glass's valence edge passes over one filled level for every 20 anions, which in oxides usually puts it 0.2 to 0.7 eV under the highest, and with nitrogen can put it further. Its conduction edge passes over up to as many empty levels that are spread over fewer than ten atoms.", "notes_on_the_results": {"why_null": "Most of this design's stacks have no gap, so charge can cross their interfaces and pin the line-up. The mean barriers are left null, as are those of each stack with no gap."}, "run_times": ["r²SCAN and HSE06 on the channel's crystal in our DFT code (8 atoms): 44 s on 16 vCPUs (Intel Xeon).", "melt, quench and vibrations of the glass with PET-MAD, 6 runs (126 atoms): 2,983 to 3,091 s each on 4 vCPUs (AMD EPYC).", "r²SCAN relaxation of the glass in our DFT code, 6 runs (126 atoms): 103 to 476 s each on 16 vCPUs (AMD EPYC).", "levels of the glass in our DFT code, once with HSE06 and twice with dielectric-dependent PBE0, 6 runs (126 atoms): 282 to 423 s each on 16 vCPUs (AMD EPYC, Intel Xeon).", "melt and quench of the insulator on the channel with PET-MAD, 10 runs (263 atoms): 707 to 1,778 s each on 16 vCPUs (AMD EPYC, Intel Xeon).", "r²SCAN relaxation of the stack in our DFT code, 10 runs (263 atoms): 306 to 1,184 s each on 16 vCPUs (AMD EPYC, Intel Xeon)."]}